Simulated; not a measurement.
{"formula": "KTlHg2Cl8", "space_group": "P-1", "property": "relaxed structure and formation energy", "method": {"name": "r²SCAN+rVV10", "program": "dft"}, "notes": ["The values with spin–orbit coupling rest on a further run, with no atom moved. All the others leave it out.", "The hull is built from a list of measured and predicted phases of these elements, in the same method. Most of those were relaxed by a learned potential and then loosely by DFT, which in a few left the potential's cell as it was.", "Without spin–orbit coupling, which lowers free atoms of Tl, Pb, Bi and Po, the cohesive energy is too high.", "A label such as Cl1 counts that element's sites, in the structure's order.", "The formation energy is relative to bcc K, hcp Tl, solid Hg and Cl₂ molecules.", "Our list of phases has no other structure of this formula, so none was compared.", "The gap of a halide in r²SCAN+rVV10 is typically 25 to 35% too narrow, by our tests."], "structure": {"cell": {"a": 6.428, "b": 6.591, "c": 8.413, "alpha": 83.89, "beta": 73.73, "gamma": 90.05}, "sites": [["K", "1a", 0, 0, 0], ["Tl", "1b", 0, 0, 0.5], ["Hg", "2i", 0.4664, 0.4986, 0.2507], ["Cl", "2i", 0.211, 0.8279, 0.6779], ["Cl", "2i", 0.2343, 0.359, 0.5086], ["Cl", "2i", 0.2892, 0.8967, 0.2384], ["Cl", "2i", 0.2502, 0.4079, 0.9924]], "relaxed_in": "r²SCAN+rVV10", "before_relaxation": {"source": "a calculated one from the Alexandria database", "space_group": "P-1", "cell": {"a": 6.682, "b": 6.958, "c": 8.778, "alpha": 82.97, "beta": 75.44, "gamma": 89.11}, "sites": [["K", "1a", 0, 0, 0], ["Tl", "1b", 0, 0, 0.5], ["Hg", "2i", 0.4749, 0.4999, 0.2554], ["Cl", "2i", 0.1944, 0.8307, 0.686], ["Cl", "2i", 0.2487, 0.3537, 0.4908], ["Cl", "2i", 0.2552, 0.875, 0.257], ["Cl", "2i", 0.2686, 0.3897, 0.9741]]}}, "values": {"formation_energy_eV_per_atom": -1.095, "energy_above_hull_meV_per_atom": 40, "cohesive_energy_eV_per_atom": 2.37, "band_gap_eV": 2.26, "gap_is_direct": false, "least_direct_gap_eV": 2.39, "density_g_per_cm3": 4.53, "volume_Å3_per_atom": 28.34, "magnetic_order": "none", "formation_energy_with_spin_orbit_eV_per_atom": -1.085, "band_gap_with_spin_orbit_eV": 2.25, "least_direct_gap_with_spin_orbit_eV": 2.4, "dimensions_of_bonding": 3, "is_polar": false, "nearest_neighbours_Å": {"Hg–Cl": 2.35, "Tl–Cl": 2.48, "K–Cl": 3.01}, "neighbours": {"K": "6 Cl (2 at 3.01 and 4 at 3.12 Å)", "Tl": "6 Cl (2 at 2.48, 2 at 2.61 and 2 at 2.82 Å) [TlCl₆ octahedron, uneven bonds, angles 86 to 94°]", "Hg": "5 Cl (2 at 2.35 and 3 at 2.86 to 3.12 Å, the nearest two 168° apart) [1 more Cl at 3.36 Å]", "Cl1 and Cl3": "1 Tl at 2.48 to 2.61 Å, 1 K at 3.01 to 3.12 Å and 1 Hg at 2.86 to 3.12 Å", "Cl2": "1 Hg at 2.35 Å and 1 Tl at 2.82 Å (Hg–Cl–Tl 115°)", "Cl4": "2 Hg at 2.35 and 3.00 Å and 1 K at 3.12 Å"}, "lowest_mixture_of_other_formulas": [{"formula": "HgCl2", "space_group": "Pnma", "share_of_atoms": 0.5, "formation_energy_eV_per_atom": -0.845, "structure_is_from": "the Materials Project"}, {"formula": "KTlCl4", "space_group": "I4_1/a", "share_of_atoms": 0.5, "formation_energy_eV_per_atom": -1.424, "structure_is_from": "the Materials Project"}], "energy_above_that_mixture_meV_per_atom": 40}, "notes_on_the_results": {"notes": ["DFT reaches this structure both by itself and after a learned potential has taken the relaxation's first steps. No distortion of lower symmetry was looked for, except any that an order of spins or orbitals brings, so the crystal may be unstable against one.", "Through its 6 Cl, Tl shares corners with 6 Hg. Through its 5 Cl, Hg shares an edge with 1 Hg, and corners with 3 Tl. That count leaves out K.", "No moments survive from a start with parallel spins.", "The band gap is indirect, from the zone-boundary point k = (0, 0.5, 0) to Γ. The least direct gap lies at Γ. Here k is in the reciprocal axes of the conventional cell."], "on_the_method": {"known_error": "On compounds with a large volume per atom in our tests, it missed measured formation enthalpies by 0.06 eV per atom and volumes by 1.7% on average. Its competing phases and elements may have used any of our builds. Put on one zero, their energies agreed within 0.13 meV per atom in nine of ten, but about one magnetic run in fifty ended in another state."}}, "run_times": {"relaxation_and_ground_state": ["The learned potential PET-MAD, first guess at the structure, which DFT may not use (12 atoms): 12 s on 4 vCPUs (AMD EPYC).", "r²SCAN+rVV10 single point, 2 runs (12 atoms, spin-polarised): 7 s (32 k-points) and 8 s (30 k-points) on 16 vCPUs (Intel Xeon).", "r²SCAN+rVV10 single point (12 atoms, 18 k-points): 12 s on 4 vCPUs (Intel Xeon).", "r²SCAN+rVV10 relaxation, 4 runs (12 atoms): from 12 s (18 k-points, 6 steps) to 25 s (32 k-points, 9 steps) on 16 vCPUs (Intel Xeon), summing to 73 s.", "r²SCAN+rVV10 single point with band energies, 2 runs (12 atoms, 32 k-points): 8 s (bands at 29 k-points) and 20 s (bands at 145 k-points) on 16 vCPUs (Intel Xeon).", "r²SCAN+rVV10+SOC single point with band energies (12 atoms, 18 k-points, bands at 14 k-points): 14 s on 16 vCPUs (Intel Xeon).", "Together these used 36 vCPU-minutes."]}}